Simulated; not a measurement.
{"material": "GaSe on PtSeTe", "family": "stacked monolayers of unlike semiconductors", "design": {"first": "PtSeTe", "second": "GaSe"}, "what": "The band offsets of one monolayer on another. The barrier for an electron is the second sheet's conduction edge less the first's, and for a hole the first's valence edge less the second's. Where a sheet's two faces are of different elements, the one named last faces the other sheet. A polar sheet's free structure may be given either way up. No sheet's stability was tested. Structures are Cartesian, in Å.", "method": "Each free sheet is relaxed in r²SCAN+rVV10 within its structure type, after a rough relaxation in PBEsol. Its band edges against the vacuum are HSE06's, with r²SCAN's shift by spin–orbit coupling. A slightly strained common cell, relaxed in r²SCAN+rVV10, adds the dipole that joining makes. It stands for a twisted or incommensurate stack, on which the spacing and binding depend. The sheets' mixing of states and screening of each other are left out, as are excitons, and an alloy is one ordered cell. All is in VASP, without spin polarisation.", "check_against_measurements": {"summary": "No barrier for electrons was scored against a measurement in this family. Five between dichalcogenides of Mo, W or Pt were missed by 0.07 eV on average (Baranowski 2017, Li 2021, Catanzaro 2023, Zhao 2024, Zhang 2025). The one that was found for another sheet, from MoS₂ into BN, is converted from two measurements for holes that disagree (Xing 2020, Huberich 2026), and the calculation is 1.3 eV under their mean. The barrier for holes failed its check, mostly through doubtful measurements that it missed by up to 2.8 eV, as from WSe₂ into SnS₂ (Zribi 2019). It was 0.4 to 0.5 eV too small into BN from three dichalcogenides (Ulstrup 2019, Sushko 2020, Magorrian 2022), and 0.4 too large from MoSe₂ into PbI₂ (Xiao 2020). From WS₂ into GaS it is 0.97 eV, against 0.58 for stoichiometric GaS and 0.92 for a sulphur-poor film (Lu 2021). The least change below is a guess from those misses. No binding energy was checked.", "properties": {"barrier for electrons": {"bar": "unchecked", "least_change_taken_as_resolved": "0.6 eV"}}, "failed": {"barrier for holes": "an error in a change of 1.12 eV, against a bar of 0.35 and 1.07 for predicting no change, mostly through three doubtful measurements among nine"}}, "caution": "Some of these results are doubtful; see the notes after them.", "first": {"name": "PtSeTe", "formula": "PtTeSe", "structure_type": "octahedra, like CdI₂", "edges_against_the_facing_vacuum_eV": {"r2SCAN": {"valence": -4.976, "conduction": -3.849}, "HSE06": {"valence": -5.115, "conduction": -3.682}, "HSE06_with_spin_orbit_shift": {"valence": -4.844, "conduction": -3.713}}, "edges_in_this_cell's_zone": ["Γ", "0.82 Å⁻¹ from Γ"], "gap_eV": 1.131, "least_direct_gap_eV": 1.656, "vacuum_rise_from_far_to_facing_side_eV": -0.883, "before_relaxing": {"symbols": ["Se", "Pt", "Te"], "cell": [[3.6608, 0.0, 0.0], [-1.8304, 3.170346, 0.0], [0.0, 0.0, 17.188142]], "positions": [[-0.0, 2.113564, 7.0], [0.0, 0.0, 8.444454], [1.8304, 1.056782, 10.188142]]}, "relaxed": {"symbols": ["Se", "Pt", "Te"], "cell": [[3.832608, 0.0, 0.0], [-1.916304, 3.319136, 0.0], [0.0, 0.0, 16.727501]], "positions": [[-0.0, 2.212757, 7.0], [-0.0, 0.0, 8.309944], [1.916304, 1.106379, 9.727501]]}}, "second": {"name": "GaSe", "formula": "GaSe", "structure_type": "like GaSe, with pairs of bonded cations", "edges_against_the_facing_vacuum_eV": {"r2SCAN": {"valence": -6.069, "conduction": -3.491}, "HSE06": {"valence": -6.356, "conduction": -3.353}, "HSE06_with_spin_orbit_shift": {"valence": -6.333, "conduction": -3.35}}, "edges_in_this_cell's_zone": ["0.28 Å⁻¹ from Γ", "Γ"], "gap_eV": 2.983, "least_direct_gap_eV": 3.05, "vacuum_rise_from_far_to_facing_side_eV": 0.0, "before_relaxing": {"symbols": ["Se", "Ga", "Ga", "Se"], "cell": [[3.7268, 0.0, 0.0], [-1.8634, 3.227503, 0.0], [0.0, 0.0, 18.655148]], "positions": [[0.0, 2.151669, 7.0], [0.0, 0.0, 8.107574], [0.0, 0.0, 10.547574], [0.0, 2.151669, 11.655148]]}, "relaxed": {"symbols": ["Se", "Ga", "Ga", "Se"], "cell": [[3.751026, 0.0, 0.0], [-1.875513, 3.248484, 0.0], [0.0, 0.0, 18.760122]], "positions": [[-0.0, 2.165656, 7.0], [-0.0, 0.0, 8.164081], [-0.0, 0.0, 10.596041], [-0.0, 2.165656, 11.760122]]}}, "alignment": "type I, with both carriers lowest in PtSeTe", "barriers_from_first_into_second_eV": {"electron": 0.353, "hole": 1.499}, "stack": {"principal_strains": [[-0.0106, -0.0106], [0.0109, 0.0109]], "spacing_A": 3.714, "rigid_binding_meV_per_A2": 12.79, "rise_of_second_sheet_by_the_dipole_eV": -0.01, "before_relaxing": {"symbols": ["Se", "Pt", "Te", "Se", "Pt", "Te", "Se", "Pt", "Te", "Se", "Pt", "Te", "Se", "Pt", "Te", "Se", "Pt", "Te", "Se", "Pt", "Te", "Se", "Ga", "Ga", "Se", "Se", "Ga", "Ga", "Se", "Se", "Ga", "Ga", "Se", "Se", "Ga", "Ga", "Se", "Se", "Ga", "Ga", "Se", "Se", "Ga", "Ga", "Se", "Se", "Ga", "Ga", "Se"], "cell": [[10.032785, 0.0, 0.0], [5.016392, 8.688647, 0.0], [0.0, 0.0, 24.916623]], "positions": [[10.032785, 5.792432, 7.0], [8.59953, 7.447412, 8.309944], [7.882903, 5.378686, 9.727501], [3.583137, 4.551196, 7.0], [12.182668, 6.206177, 8.309944], [11.466041, 4.137451, 9.727501], [7.166275, 3.309961, 7.0], [5.73302, 4.964941, 8.309944], [5.016393, 2.896215, 9.727501], [10.749413, 2.068726, 7.0], [9.316158, 3.723706, 8.309944], [8.59953, 1.65498, 9.727501], [4.299765, 0.82749, 7.0], [2.86651, 2.482471, 8.309944], [2.149883, 0.413745, 9.727501], [12.899295, 8.274902, 7.0], [6.449648, 1.241235, 8.309944], [10.749413, 7.861157, 9.727501], [6.449647, 7.033667, 7.0], [0.0, 0.0, 8.309944], [4.299765, 6.619921, 9.727501], [12.492668, 5.548686, 17.916623], [11.77604, 7.617412, 16.752542], [11.77604, 7.617412, 14.320582], [12.492668, 5.548686, 13.156501], [8.90953, 4.307451, 17.916623], [8.192903, 6.376177, 16.752542], [8.192903, 6.376177, 14.320582], [8.90953, 4.307451, 13.156501], [1.743255, 1.82498, 17.916623], [11.059413, 3.893706, 16.752542], [11.059413, 3.893706, 14.320582], [1.743255, 1.82498, 13.156501], [5.326393, 3.066216, 17.916623], [4.609765, 5.134941, 16.752542], [4.609765, 5.134941, 14.320582], [5.326393, 3.066216, 13.156501], [8.192903, 0.583745, 17.916623], [7.476275, 2.652471, 16.752542], [7.476275, 2.652471, 14.320582], [8.192903, 0.583745, 13.156501], [9.626158, 8.031157, 17.916623], [3.893138, 1.411235, 16.752542], [3.893138, 1.411235, 14.320582], [9.626158, 8.031157, 13.156501], [6.04302, 6.789922, 17.916623], [0.31, 0.17, 16.752542], [0.31, 0.17, 14.320582], [6.04302, 6.789922, 13.156501]]}, "relaxed": {"symbols": ["Se", "Pt", "Te", "Se", "Pt", "Te", "Se", "Pt", "Te", "Se", "Pt", "Te", "Se", "Pt", "Te", "Se", "Pt", "Te", "Se", "Pt", "Te", "Se", "Ga", "Ga", "Se", "Se", "Ga", "Ga", "Se", "Se", "Ga", "Ga", "Se", "Se", "Ga", "Ga", "Se", "Se", "Ga", "Ga", "Se", "Se", "Ga", "Ga", "Se", "Se", "Ga", "Ga", "Se"], "cell": [[10.032785, 0.0, 0.0], [5.016392, 8.688647, 0.0], [0.0, 0.0, 25.218205]], "positions": [[10.034438, 5.794382, 7.0], [8.601038, 7.447191, 8.332135], [7.881661, 5.381505, 9.776155], [3.582016, 4.548146, 7.000226], [12.183822, 6.204005, 8.330561], [11.462795, 4.135794, 9.778129], [7.166192, 3.313976, 7.000166], [5.731667, 4.967154, 8.330671], [5.011394, 2.893393, 9.757012], [10.743553, 2.067173, 7.00154], [9.315759, 3.726644, 8.329215], [8.602056, 1.665144, 9.771698], [4.299891, 0.826293, 7.000766], [2.862339, 2.479969, 8.328821], [2.152779, 0.409011, 9.77761], [12.903116, 8.271179, 7.002224], [6.452107, 1.241032, 8.326988], [10.758106, 7.85847, 9.770514], [6.450733, 7.037019, 7.004968], [-0.000177, -0.000285, 8.335082], [4.295001, 6.618753, 9.779995], [12.492846, 5.548703, 18.218205], [11.775458, 7.613951, 17.069718], [11.776688, 7.613794, 14.634451], [12.492431, 5.550553, 13.477969], [8.910356, 4.308715, 18.215846], [8.188511, 6.376623, 17.070705], [8.189476, 6.375643, 14.634185], [8.913528, 4.303233, 13.483349], [1.743993, 1.826558, 18.215831], [11.060243, 3.89671, 17.069407], [11.059173, 3.897896, 14.633639], [1.74261, 1.832915, 13.483099], [5.325195, 3.066274, 18.211314], [4.607519, 5.137233, 17.070287], [4.606847, 5.139905, 14.634826], [5.33113, 3.066943, 13.508727], [8.194053, 0.581211, 18.214003], [7.478923, 2.651262, 17.074602], [7.483222, 2.651231, 14.640219], [8.189674, 0.577437, 13.490386], [9.626409, 8.029242, 18.215275], [3.892893, 1.407396, 17.071911], [3.88796, 1.409194, 14.63852], [9.61943, 8.032065, 13.490798], [6.04136, 6.791341, 18.216245], [0.314414, 0.173187, 17.070371], [0.314242, 0.168762, 14.631773], [6.045829, 6.788745, 13.47824]]}}, "notes_on_the_results": {"warnings": ["One barrier is too near zero for this method to settle the type of alignment."]}, "run_times": ["r²SCAN+rVV10 relaxation of a free sheet in VASP, on 8×8 k-points (3 atoms): 278 s on 16 vCPUs (AMD EPYC).", "r²SCAN and HSE06 bands of a free sheet in VASP, on 12×12 k-points, 2 runs (3 to 4 atoms): 87 to 232 s each on 16 vCPUs (AMD EPYC, Intel Xeon).", "r²SCAN bands of a free sheet with spin–orbit coupling in VASP, on 24×24 k-points, 2 runs (3 to 4 atoms): 278 to 518 s each on 16 vCPUs (AMD EPYC).", "r²SCAN+rVV10 relaxation of a free sheet in VASP, on 9×9 k-points (4 atoms): 320 s on 16 vCPUs (AMD EPYC).", "r²SCAN+rVV10 search for the stack's spacing in VASP, on 2×2 k-points (49 atoms): 1,637 s on 16 vCPUs (AMD EPYC).", "r²SCAN+rVV10 relaxation of the stack in VASP, on 2×2 k-points (49 atoms): 1,533 s on 16 vCPUs (AMD EPYC).", "r²SCAN+rVV10 energy and dipole of the stack in VASP, on 2×2 k-points (49 atoms): 676 s on 16 vCPUs (AMD EPYC).", "r²SCAN+rVV10 energy and dipole of the stack's lower sheet in VASP, on 2×2 k-points (21 atoms): 271 s on 16 vCPUs (AMD EPYC).", "r²SCAN+rVV10 energy and dipole of the stack's upper sheet in VASP, on 2×2 k-points (28 atoms): 311 s on 16 vCPUs (AMD EPYC)."]}